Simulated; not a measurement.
{"formula": "NaYMnBr6", "space_group": "P-31c", "property": "magnetocrystalline anisotropy and orbital moments", "method": {"name": "r²SCAN with spin–orbit coupling, in the projected form, by second variation", "program": "dft", "known_error": "On insulators with first-row d³ or high-spin d⁵ ions in our tests, it missed the measured anisotropy by up to 0.35 meV per magnetic atom. On eight of those in the DFT code, second variation missed by up to 0.13 meV, which was half of that crystal's measured value, and gave the wrong sign for one with a tiny anisotropy. r²SCAN has no unique form for spins that can tilt. On 60 random magnets with small cells, in the DFT code but with older PAW data and coarser k-meshes, the spin–orbit part in its multicollinear form, which we trust less, differed from the projected form's by a median of 21%, and had the other sign for 6. In the projected form, second variation came within 10% of self-consistent runs for 56 of the 58 of those that had both."}, "notes": ["These values belong to the calculated collinear order, which may well not be the real one, and another order would have others.", "Spin–orbit coupling is added to the collinear state by second variation. In r²SCAN the spin moments within atomic spheres are Mn ±4.52 μB. This calculation leaves out the U, so its moments and gap differ from the ground state's. Without spin–orbit coupling, and on a rough k-mesh, the gap is about 3.4 eV.", "The anisotropy is for 0 K, and includes the dipolar energy. We haven't tested the orbital moments against measurements.", "The remaining notes are on the crystal's structure and ground state.", "In our tests on five chlorides and bromides, the gap in r²SCAN with a U was up to 1.5 eV too narrow.", "r²SCAN+U+rVV10 can choose the wrong magnetic order, or give one to a crystal that really has none."], "caution": "Some of these results are doubtful; see the notes after them.", "values": {"anisotropy_constant_MJ_per_m3": -0.018, "anisotropy_energy_meV_per_magnetic_atom": -0.03, "easy_plane_at_right_angles_to": "c", "direction_is_clear_of_the_known_error": false, "orbital_moments_μB": {"spins along c": {"Mn": 0.012}, "spins along [1 −1 0]": {"Mn": 0.012}}}, "structure": {"cell": {"a": 6.947, "c": 12.87}, "sites": [["Na", "2b", 0, 0, 0], ["Y", "2c", "1/3", "2/3", 0.25], ["Mn", "2d", "2/3", "1/3", 0.25], ["Br", "12i", 0.0106, 0.3575, 0.6284]], "relaxed_in": "r²SCAN+U+rVV10 (U = 1.7 eV on Mn)", "starting_structure": "a calculated one from the Alexandria database"}, "ground_state": {"method": "r²SCAN+U+rVV10", "program": "dft", "energy_above_hull_meV_per_atom": 6, "magnetic_order": "antiferromagnetic", "kind_of_order_is_decided_in_this_method": false}, "notes_on_the_results": {"notes": ["In the calculated order, spins are parallel out to 6.95 Å, and opposed in all of the Mn–Mn pairs at 7.58 Å and in all at 10.28 Å. The real crystal's pattern can be another.", "The spins come out lying in the plane at right angles to c. Along c they cost 0.0296 meV per magnetic atom more, so K = −0.0176 MJ/m³. K is less than semilocal functionals usually miss by in an insulator, so which direction is easier isn't settled.", "In meV per magnetic atom, the energy along [1 −1 0] less that along c is made of +0.0019 from spin–orbit coupling in second variation and −0.0315 from the dipolar fields between the atoms (without a sample's shape). Half the change in each element's spin–orbit energy is Na +0.0000, Y +0.0003, Mn −0.0027, Br +0.0039. That splits what two elements cause together equally between them, and would add up to the first part if second order were exact.", "Orbital moments are means over a site's atoms, projected on orthogonalised (Löwdin) atomic orbitals, in second variation, and positive where parallel to the atom's spin.", "The dipolar part is summed over the spin density of the run without spin–orbit coupling. It leaves out each atom's field on itself, taking an atom to be all the points that lie nearest to it.", "In its projected form, r²SCAN sees the spin density only along the direction that is being tested, so a tilt of the spins away from that direction has no exchange field.", "The finest k-mesh has 256 points, with a smearing of 0.05 eV. The directions are compared by their free energies at that smearing. The PAW data and the cutoff, of 528 eV, are the defaults of the DFT code.", "The remaining notes are on the crystal's structure and ground state.", "The magnetic order is undecided, since the lowest states are too close to rank with confidence.", "The gap depends on the order: in r²SCAN+U+rVV10 and on the same k-points, another state, with a net moment of 5.0 μB per formula unit, has a gap that is 0.07 eV narrower."]}, "run_times": {"this_property": ["r²SCAN single point (18 atoms, 32 k-points, spin-polarised): 48 s on 4 vCPUs (Intel Xeon).", "NumPy and SciPy, dipolar sum over the spin density: 38 s on 4 vCPUs (Intel Xeon).", "r²SCAN single point with force-theorem magnetic anisotropy, continued from the converged state, 2 runs (18 atoms, 32 k-points, spin-polarised): 2.0 min and 4.1 min (256-point k-mesh for the non-self-consistent bands) on 4 vCPUs (Intel Xeon).", "Together these used 30 vCPU-minutes."]}}